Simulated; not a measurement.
{"step": "Ru(CO)4* + O* → Ru(CO)3* + CO2*", "covered_by": "O*, 8 in the cell, or 5.0 a nm²", "face": "Ru(0001)", "about": "Part of a network of reactions for the thermal atomic layer deposition of Ru on itself. The slab was cut from the crystal at rev-vdW-DF2's lattice (a = 2.711, c = 4.276 Å), and is 6.4 Å thick, with its lowest 50% of atoms held. In rev-vdW-DF2's tests of this slab with Cl, CO and an adatom, a finer k-mesh than the energies' moved an energy of adsorption by up to 0.01 eV (0.5%), a wider cell (where the site was the same) by 0.01 eV (0.6%), and more held layers by 0.07 eV (3.3%), where the percentages are of those energies' mean size.", "method": "Plane-wave PAW DFT in our DFT code. rev-vdW-DF2 made the structures and vibrations, from starts that learned potentials proposed, and r²SCAN+rVV10, optB88-vdW and RPBE are single points on those structures. optB88-vdW is close kin to rev-vdW-DF2, so their agreement shows little. RPBE has no dispersion, so it binds large fragments too weakly, to the slab and to each other. A star marks what is adsorbed. Energies are electronic, with no zero-point energy unless they say so. PET-MAD ran with D3 dispersion. The slab is Ru100, with its lowest 50 atoms held, in a cell of 1.59 nm² by 25 Å, with a dipole correction. Its k-mesh is 2×2 shifted for structures and 3×3 shifted for energies, which are extrapolated from a Gaussian smearing of 0.2 eV. Each energy had a search for lower electronic states. rev-vdW-DF2's also tested for a magnet, and the other methods have spin only where it found one. In a bond or a structure the slab's atoms are marked (s) and the layer's (l), and z is from the slab's highest atom under the layer alone. Atoms count as bonded within 1.22 times the sum of their covalent radii plus 0.1 Å, and hollows of different stacking aren't told apart. Wavenumbers are with the slab held still, so by the reduced mass the stretch of a bond to one of its atoms is too low, by up to about half where that atom is much the lighter. The layer is held still too, so the stretch of a heavy atom's bond to one of its light atoms can be several times too low. The layer's copies are spectators, and whatever the equation names is added to them. Every structure has that same count, which stay whole on the slab but are arranged anew, and its energy is taken against the layer alone, as its own search arranged it, which needn't be the lowest way. What is added can squeeze the spectators into the rest of a small cell, which can cost more than on a wide face at this coverage. Only a metal atom that is added, bare or in a complex, may bond to spectators, and not if one of its ligands is their like. Any other bond to one counts as another species, and so as another step. Whether such a layer would form, or last at a process's temperature, isn't tested here. Each reactant and product is at its lowest found, in a cell of its own with the whole layer. But Ru(CO)4* was sought by landing the free molecule, so a lower form may lie behind a barrier. A path may pass through such a form, and the values still count from the given one.", "the_layer_alone_in_rev-vdW-DF2": {"copies_by_their_bonds": {"O to 3 Ru": 8}}, "search": "The learned potential PET-MAD began 36 scans and 80 guesses with the bonds half made, tried tops in 96 further arrangements of the spectators, and refined the lowest. DFT tried 2 of its lowest paths, and a lower one may exist. Moves between sites, of the spectators too, are taken to be faster than the step.", "known_errors": ["Against 15 barriers of small molecules on Ru, Rh, Ir and NiAl, derived from measurements (three are those of functionals that match molecular beams, one of them RPBE), the mean absolute error was 0.41 eV (46% of the mean size) in rev-vdW-DF2, 0.50 (55%) in r²SCAN+rVV10, 0.35 (39%) in optB88-vdW and 0.16 (18%) in RPBE. On average rev-vdW-DF2 put the 7 from the gas 0.56 eV (77%) too low, the 5 splittings on the surface 0.29 eV (31%) too low and the 3 recombinations 0.28 eV (22%) too high. In rev-vdW-DF2, 29 differences between them of over 0.2 eV (0.87 on average) were 58% off, and 86% had the right sign. So rev-vdW-DF2 missed our pass mark (0.2 eV and 25%, with differences under 50% off and 85% right in sign). RPBE met it. Trends between faces are barely tested. No measured case had a halogen, a precursor or a large ligand, or was on Mo or a silicide.", "In all 26 whole reactions that were checked against tabulated enthalpies (of metal halides, carbonyls and RuO₄), all four methods put the way from the gaseous precursor to the film too far uphill, by a mean 1.6 to 1.9 eV a molecule (47% to 57% of the mean size). Their spread doesn't show this error, and how it's shared among the steps is unknown.", "That check is of clean faces. Among spectators only two values were checked, water's binding among O on Ru and CO's barrier to burning among O on Rh (with 0.44 of a layer, against the measured 0.5), and the mean absolute error was 0.18 eV (20% of the mean size) in rev-vdW-DF2, 0.33 (37%) in r²SCAN+rVV10, 0.18 (21%) in optB88-vdW and 0.27 (30%) in RPBE. These are too few for a pass.", "A lower arrangement may exist. A fragment that is no step's reactant has seldom had such a start.", "Of 161 random states and tops on covered faces, a search twice as long from another seed found one lower by over 0.1 eV for 29 (18%), by 1.12 eV at most, and only a higher one for 25. It found one for 1 of the 2 that had none.", "In 14 random cases with no spin in the narrower cells, VASP's r²SCAN+rVV10 gave the saddles' heights over their two ends within 0.008 eV of this program's on average (1.0% of their mean size), and 0.04 eV at worst."], "outcome": "The top is a saddle that was converged on DFT's forces, with a negative curvature along its mode. DFT relaxations from its two sides gave the structures before and after it. Those could stop at 0.05 eV/Å, so either may be a shelf and no true minimum. It's the highest point of a path of several stages, not all of which DFT followed.", "top_above_the_reactants_eV": {"covered": {"rev-vdW-DF2": 1.71, "r²SCAN+rVV10": 1.84, "optB88-vdW": 1.66, "RPBE": 1.59, "range": "0.25 eV, 15% of their mean size (0.18 eV without RPBE)"}}, "rates": {"about": "By transition-state theory, at kT/h over the highest in free energy of the top and the two sides, with no tunnelling, diffusion or count of equivalent paths. Where two fragments meet, a constant is per site, and is to be multiplied by both coverages. The adsorbate's atoms vibrate harmonically on a rigid slab, with imaginary modes and those under 50 cm⁻¹ raised to that, which understates the entropy of what is loosely bound. They leave out the layer's own vibrations and the entropy of its arrangements. The products apart have no energy here, so no rise to them is counted.", "°C": [200, 300, 400], "forward": {"rev-vdW-DF2_zero_point_change_to_the_top_eV": -0.03, "rev-vdW-DF2_prefactor_over_the_top_at_300_°C_per_s": "4.5e+13", "log10_rate_constant_per_s": {"rev-vdW-DF2": [-4.3, -1.1, 1.2], "r²SCAN+rVV10": [-5.7, -2.3, 0.2], "optB88-vdW": [-3.7, -0.6, 1.6], "RPBE": [-3.0, 0.0, 2.1], "range": [2.7, 2.3, 1.9], "range_without_RPBE": [2.0, 1.7, 1.4]}}}, "in_rev-vdW-DF2": {"apart": {"Ru(CO)4*": "Ru to 3 Ru; C to 3 Ru (×2); O to 1 Ru", "O*": "O to 3 Ru"}, "along_the_path": {"before": {"eV_against_the_top_on_the_structures_mesh": -1.38, "parting_Ru1–O9_Å": 2.38, "forming_C8–O10_Å": 2.75, "bonded": "Ru to 3 Ru; C to 3 Ru (×2); O to 1 Ru; O to 3 Ru"}, "top": {"eV_against_the_top_on_the_structures_mesh": 0.0, "parting_Ru1–O9_Å": 2.72, "forming_C8–O10_Å": 1.87, "bonded": "Ru to 3 Ru; C to 3 Ru; O to 1 Ru; C to 1 Ru; O to 2 Ru"}, "after": {"eV_against_the_top_on_the_structures_mesh": -0.73, "parting_Ru1–O9_Å": 2.22, "forming_C8–O10_Å": 1.33, "bonded": "Ru to 3 Ru; C to 3 Ru; O to 1 Ru; C to 1 Ru; O to 2 Ru"}}, "at_the_top": {"bonds_to_the_slab_Å": {"Ru1–Ru(s)": [2.72, 2.8, 2.94], "C4–Ru(s)": [2.17, 2.21, 2.34], "O5–Ru(s)": [2.15], "C8–Ru(s)": [2.03], "O10–Ru(s)": [2.04, 2.04]}, "own_bonds_Å": {"Ru1–C2": 1.9, "C2–O3": 1.15, "Ru1–C4": 1.92, "C4–O5": 1.25, "Ru1–C6": 1.89, "C6–O7": 1.15, "Ru1–C8": 2.39, "C8–O9": 1.19}, "bader_charge_e": -1.15, "bader_charges_e": {"Ru1": 0.65, "C2": 0.97, "O3": -1.07, "C4": 0.45, "O5": -1.05, "C6": 0.95, "O7": -1.07, "C8": 0.87, "O9": -1.08, "O10": -0.77}, "work_function_eV": {"the_layer_alone": 5.69, "with_it": 5.92}, "wavenumbers_cm-1": "440i 25 41 46 72 75 99 115 130 137 164 219 287 305 322 325 364 392 413 415 438 469 477 540 566 595 1403 1747 1988 2027", "to_the_nearest_spectators_Å": ["O10–O(l) 2.88", "C4–O(l) 2.90", "O10–O(l) 3.27"], "structure_Å": "Ru1 0.00 0.00 2.28; C2 0.41 -1.23 3.67; O3 0.59 -2.03 4.47; C4 -1.43 -1.06 1.56; O5 -2.42 -1.72 1.97; C6 -0.99 1.11 3.46; O7 -1.65 1.76 4.14; C8 2.27 0.52 1.76; O9 2.45 1.07 2.80; O10 3.54 -0.83 1.51; Ru(s) -0.07 -1.92 0.05; Ru(s) -1.45 0.35 -0.08; Ru(s) 1.35 0.38 -0.04; Ru(s) -2.78 -1.95 -0.13; Ru(s) 2.67 -1.92 0.02; Ru(s) 4.04 0.27 -0.13; O(l) 2.66 -3.56 1.22; O(l) -0.13 -3.62 1.15; O(l) 5.40 -3.49 1.17"}}, "notes": ["Some of the clean face's values are from a cell of another width.", "The clean face's top is no saddle."], "doubts": ["Some of these results are doubtful; see the notes after them."], "notes_on_the_results": {"doubts": ["Ru(CO)4* has a ligand that touches its Ru only by another atom than the usual C, which is 2.75 Å away.", "Ru(CO)4* on the clean face has a ligand that touches its Ru only by another atom than the usual C, which is 2.64 Å away.", "In rev-vdW-DF2 1 of 5 starts of Ru(CO)4* on the clean face didn't stay as they were. The lowest of those became Ru(CO)3* + CO*, 0.22 eV above the given state, which may be short-lived.", "On PET-MAD 18 of 112 starts of Ru(CO)4* on the clean face broke up, so it may split as it lands. Its state is only the lowest that stayed whole.", "Past the top the new bond has formed, but the products are still joined. DFT didn't follow the rest of the way, so the barrier may be too low."]}, "run_times": ["a search for a fragment's layers with the learned potential PET-MAD (137 atoms): 3,325 s on 16 vCPUs (AMD EPYC).", "anneals by molecular dynamics, and relaxations with a learned potential, and not DFT (108 atoms): 91 s on one shared H100.", "relaxations with a learned potential, and not DFT (108 atoms): 1 s on one shared H100.", "rev-vdW-DF2 relaxation of a slab in our DFT code, 4 runs (108 atoms): 76 to 169 s each on 16 vCPUs (AMD EPYC).", "rev-vdW-DF2 single point on a slab in our DFT code, with a search for lower electronic states, 4 runs (108 to 118 atoms): 48 to 1,682 s each on 16 vCPUs (AMD EPYC, Intel Xeon).", "a search for a fragment's poses with the learned potential PET-MAD (109 atoms): 1,878 s on 16 vCPUs (AMD EPYC).", "a search for a step's saddles with the learned potential PET-MAD, 2 runs (110 to 118 atoms): 5,255 to 6,338 s each on 16 vCPUs (AMD EPYC, Intel Xeon).", "a search for a fragment's poses among spectators with the learned potential PET-MAD (117 atoms): 1,851 s on 16 vCPUs (Intel Xeon).", "rev-vdW-DF2 search for a saddle and its ends in our DFT code, with the learned potential PET-MAD choosing the steps (118 atoms): 1,932 s on 16 vCPUs (AMD EPYC).", "r²SCAN+rVV10 single point on a slab in our DFT code, with a search for lower electronic states, 2 runs (108 to 118 atoms): 308 to 403 s each on 16 vCPUs (AMD EPYC).", "optB88-vdW single point on a slab in our DFT code, with a search for lower electronic states, 2 runs (108 to 118 atoms): 111 to 126 s each on 16 vCPUs (AMD EPYC).", "RPBE single point on a slab in our DFT code, with a search for lower electronic states, 2 runs (108 to 118 atoms): 74 to 402 s each on 16 vCPUs (AMD EPYC, Intel Xeon).", "rev-vdW-DF2 force constants of an adsorbate by finite differences in our DFT code, 2 runs (118 atoms): 1,110 to 3,282 s each on 16 vCPUs (AMD EPYC, Intel Xeon)."]}